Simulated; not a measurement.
{"material": "amorphous SiO₂/largely crystalline HfO₂ with an oxide layer of B, at 3.6×10¹⁴ cations/cm²", "family": "thinner and thicker dipole layers between amorphous silica and largely crystalline hafnia", "design": {"dopant": "B", "codopant": null, "share": 50, "cations": 4}, "added_cations_1e14_per_cm2": {"B": 3.63}, "method": "Learned potentials made this structure. NEP89 quenched the two films, and PET-MAD relaxed them, and then, with every mass set to 25 u, melted the middle of the stack at 5000 K, held it at 3200 K for 4.5 ps, cooled it to 1400 K in 9 ps and then to 100 K, and relaxed it. r²SCAN at 500 eV (PAW, Γ point, dipole correction) then relaxed it for up to 12 steps, towards 0.12 eV/Å. Atoms tagged 0 stayed where the potentials put them, and those tagged 2 moved as one body. The undoped stacks' and crystalline oxides' values were calculated beforehand in the DFT code, with the same PAW files. A threshold shift is the vacuum step of a blank, which is the same stack with a layer of HfO₂, less this stack's. The blank's layer has as many cations as this one. What HSE06 adds to the blank is taken from a blank with eight. No cell was tested for whether bonds still join the silica to the hafnia.", "check_against_measurements": "At this dose the method failed its check. With La, Al and Y, mean shifts from the blank were 0.165 V off, where predicting no shift gives 0.166, though the three came out in the measured order. From the stack with no layer, which wasn't the check's zero, they were 0.05 V off. The measured values were interpolated or scaled from other doses, and the other elements and quantities are unchecked at this one. No measured shift was compared for B.", "limits": "There is no silicon channel, gate metal or fixed charge, and the layer was put at the interface by hand. The potentials have no explicit long-range electrostatics. PET-MAD's energies favour large dipoles more than r²SCAN's do, so it probably exaggerates differences between layers. The slab's free faces can set its gap. The melt's height is fixed by an assumed volume for each oxide, which the added thickness mostly repeats.", "note": "This is one small glass. Its step scatters from glass to glass by 0.6 to 1.2 V, depending on the layer, so only the mean of many is a prediction. A state's shares are as the DFT code divides it among the atoms, and another division would give other shares.", "zero_of_the_shifts": "The blank only adds HfO₂ to HfO₂, which should shift nothing, yet its vacuum step lies 0.21 ± 0.05 V from that of the stack with no layer, for an unknown cause. So the zero of these shifts is unsure by about that much, and those from the blank were mostly more negative than the measured ones. This layer's mean shift is negative from the blank and positive from the stack with no layer, so the calculation doesn't show which way it moves a threshold.", "threshold_shift_of_all_cells_V": {"mean": -0.098, "standard_error": 0.08, "cells": 127, "mean_from_the_stack_with_no_layer": 0.111}, "r2SCAN": {"vacuum_step_hafnia_less_silica_eV": -1.687, "slab_gap_eV": 4.565, "highest_filled_state_shares": {"O": 0.95, "Si": 0.0, "Hf": 0.05, "B": 0.0}, "lowest_empty_state_shares": {"O": 0.4, "Si": 0.0, "Hf": 0.6, "B": 0.0}, "threshold_shift_V": -0.019, "largest_force_left_eV_per_angstrom": 0.351, "dopants": {"B": {"effective_coordination_number": 3.17, "oxygen_bond_angstrom": 1.402, "share_of_its_oxygens_on_Si": 0.33, "share_of_its_oxygens_on_Hf": 0.58}}, "Si_O_Si_bridges": 44, "oxygens_on_one_Si": 8, "O_O_bonds": 0}, "structure_from_the_learned_potentials": {"cell_angstrom": [10.5, 10.5, 28.0], "elements": "O O O O O Si Si O Si Si Si Si O O O O O O Si O O O Si O Si Si O Si Si O O O O O O Si O O O O Si O O O O Si Si Si O O O Si Si Si O O O O O O O Si O O O Si O O Si Si O O Hf Hf O Hf Hf O Hf O O O O O Hf O O O O Hf O O Hf Hf Hf Hf Hf O Hf O O Hf Hf O O O O O O O O Hf O O Hf O Hf O O O O O Hf O O Hf O O O O O Hf O O O O Hf O Hf O O O Hf O B O B O B O B O O O", "tags": "1110001010101101001111000100110001011100111010110101001111011100011100002121211222111211111221211111222121112222222222212111111221222111211212221111111111", "positions_angstrom": [[7.202, 0.649, 9.506], [1.43, 7.818, 10.024], [10.078, 8.52, 12.904], [3.056, 2.138, 5.456], [9.836, 2.84, 7.749], [6.588, 8.017, 8.706], [9.194, 8.133, 11.592], [6.633, 6.939, 7.502], [2.884, 8.26, 9.511], [5.746, 5.693, 7.014], [5.308, 4.415, 12.575], [9.728, 3.36, 6.194], [9.042, 9.501, 10.688], [2.353, 2.194, 14.734], [7.892, 8.933, 8.551], [3.026, 0.811, 11.073], [4.562, 0.267, 6.623], [6.863, 2.815, 7.689], [6.455, 6.938, 11.729], [1.19, 2.372, 12.236], [5.758, 2.831, 12.737], [6.348, 7.316, 10.146], [1.737, 2.535, 6.29], [1.404, 1.349, 7.366], [3.181, 6.99, 6.869], [0.659, 6.385, 10.113], [0.522, 5.616, 8.698], [4.098, 9.515, 7.49], [0.042, 10.057, 13.145], [3.644, 7.56, 14.948], [2.936, 9.624, 8.642], [5.341, 8.984, 8.379], [10.031, 4.957, 6.32], [0.812, 10.356, 11.761], [1.696, 6.51, 6.468], [1.451, 1.19, 11.168], [3.844, 8.701, 10.73], [2.783, 6.874, 12.64], [3.284, 7.019, 8.504], [5.412, 4.876, 8.375], [4.003, 10.1, 11.572], [0.697, 1.641, 9.818], [6.491, 5.314, 11.923], [1.871, 3.975, 7.058], [3.987, 4.659, 11.624], [6.883, 3.196, 6.094], [2.614, 5.339, 12.181], [1.372, 2.979, 13.702], [3.531, 8.483, 6.367], [0.648, 6.667, 17.461], [0.426, 2.668, 5.334], [3.873, 7.853, 13.386], [5.512, 3.273, 8.489], [0.095, 1.511, 8.321], [9.744, 6.852, 10.745], [7.799, 7.657, 12.226], [1.439, 5.337, 11.08], [10.24, 3.779, 16.724], [6.562, 4.777, 5.965], [5.467, 0.301, 11.44], [7.794, 1.596, 11.689], [8.467, 10.181, 9.317], [9.449, 0.382, 8.224], [4.343, 6.039, 6.289], [8.344, 2.953, 5.486], [6.465, 1.394, 10.728], [5.699, 2.668, 10.012], [5.312, 7.477, 12.731], [0.892, 5.282, 7.16], [4.426, 1.811, 6.247], [4.299, 2.592, 7.67], [5.72, 2.302, 5.399], [7.338, 1.93, 22.236], [0.39, 3.019, 18.509], [2.085, 0.786, 22.655], [0.259, 8.56, 18.211], [3.838, 1.936, 22.236], [7.31, 4.894, 17.143], [8.783, 0.526, 17.403], [2.082, 6.04, 22.663], [0.335, 3.189, 20.657], [9.085, 8.479, 22.605], [3.805, 2.469, 16.949], [1.017, 10.305, 14.389], [4.072, 3.633, 18.518], [5.59, 0.786, 22.659], [3.708, 9.48, 13.067], [1.904, 9.636, 19.075], [4.892, 4.9, 16.886], [7.392, 3.243, 18.507], [9.559, 5.392, 15.251], [0.333, 5.715, 20.849], [3.833, 7.19, 22.233], [1.813, 0.22, 16.143], [9.086, 9.847, 21.127], [3.735, 3.746, 15.315], [7.148, 8.449, 18.463], [5.486, 9.526, 19.027], [9.318, 5.683, 17.238], [1.94, 8.76, 16.81], [9.083, 6.038, 22.666], [0.335, 1.932, 22.236], [5.587, 9.851, 21.13], [5.269, 2.114, 14.988], [5.585, 6.042, 22.663], [2.331, 4.851, 16.081], [7.137, 1.26, 13.93], [2.109, 4.082, 18.963], [7.338, 0.464, 20.838], [5.585, 3.228, 22.61], [9.086, 3.224, 22.619], [2.084, 9.853, 21.127], [2.082, 8.481, 22.599], [0.334, 8.441, 20.646], [7.336, 7.187, 22.235], [0.334, 0.468, 20.841], [9.085, 4.597, 21.144], [7.345, 3.187, 20.657], [5.582, 8.482, 22.605], [2.206, 4.386, 13.467], [3.836, 8.442, 20.647], [9.189, 4.5, 18.954], [2.528, 6.768, 16.429], [3.886, 10.344, 16.834], [10.437, 3.314, 14.361], [5.507, 1.123, 16.846], [10.29, 9.9, 16.732], [7.34, 8.436, 20.649], [3.834, 5.714, 20.85], [3.506, 7.049, 18.066], [3.839, 0.468, 20.843], [5.585, 4.602, 21.141], [2.087, 3.227, 22.611], [7.447, 2.012, 16.826], [9.089, 1.959, 18.767], [5.607, 2.081, 18.597], [0.334, 7.189, 22.233], [8.872, 7.469, 17.996], [3.638, 8.95, 18.404], [9.084, 0.781, 22.657], [8.985, 9.722, 18.972], [7.337, 5.714, 20.849], [2.082, 4.6, 21.139], [3.837, 3.19, 20.654], [6.053, 2.086, 13.873], [6.173, 6.912, 17.632], [10.107, 4.165, 15.379], [7.072, 9.971, 17.067], [6.069, 5.581, 17.28], [9.241, 0.527, 13.301], [8.082, 1.127, 12.936], [5.767, 4.536, 19.127], [4.891, 4.807, 14.074], [1.074, 1.507, 17.475]]}, "structure_after_r2SCAN": {"cell_angstrom": [10.5, 10.5, 28.0], "elements": "O O O O O Si Si O Si Si Si Si O O O O O O Si O O O Si O Si Si O Si Si O O O O O O Si O O O O Si O O O O Si Si Si O O O Si Si Si O O O O O O O Si O O O Si O O Si Si O O Hf Hf O Hf Hf O Hf O O O O O Hf O O O O Hf O O Hf Hf Hf Hf Hf O Hf O O Hf Hf O O O O O O O O Hf O O Hf O Hf O O O O O Hf O O Hf O O O O O Hf O O O O Hf O Hf O O O Hf O B O B O B O B O O O", "tags": "1110001010101101001111000100110001011100111010110101001111011100011100002121211222111211111221211111222121112222222222212111111221222111211212221111111111", "positions_angstrom": [[7.219, 0.686, 9.526], [1.374, 7.873, 9.952], [10.04, 8.676, 12.954], [3.056, 2.138, 5.456], [9.836, 2.84, 7.749], [6.588, 8.017, 8.706], [9.187, 8.227, 11.638], [6.633, 6.939, 7.502], [2.859, 8.27, 9.501], [5.746, 5.693, 7.014], [5.254, 4.645, 12.616], [9.728, 3.36, 6.194], [9.034, 9.552, 10.685], [2.031, 2.546, 14.812], [7.892, 8.933, 8.551], [2.894, 0.917, 11.108], [4.562, 0.267, 6.623], [6.863, 2.815, 7.689], [6.424, 7.101, 11.778], [1.052, 2.576, 12.248], [5.631, 3.065, 12.802], [6.327, 7.385, 10.172], [1.737, 2.535, 6.29], [1.404, 1.349, 7.366], [3.181, 6.99, 6.869], [0.603, 6.448, 10.09], [0.522, 5.616, 8.698], [4.098, 9.515, 7.49], [-0.11, 10.247, 13.205], [3.564, 7.866, 14.992], [2.936, 9.624, 8.642], [5.341, 8.984, 8.379], [10.031, 4.957, 6.32], [0.601, 10.587, 11.803], [1.696, 6.51, 6.468], [1.337, 1.358, 11.212], [3.752, 8.769, 10.751], [2.734, 7.059, 12.688], [3.284, 7.019, 8.504], [5.412, 4.876, 8.375], [3.893, 10.203, 11.548], [0.654, 1.76, 9.814], [6.491, 5.488, 12.008], [1.871, 3.975, 7.058], [3.986, 4.905, 11.596], [6.883, 3.196, 6.094], [2.609, 5.551, 12.159], [1.158, 3.302, 13.665], [3.531, 8.483, 6.367], [0.366, 7.25, 17.297], [0.426, 2.668, 5.334], [3.824, 8.054, 13.422], [5.512, 3.273, 8.489], [0.095, 1.511, 8.321], [9.719, 6.929, 10.79], [7.768, 7.818, 12.265], [1.423, 5.465, 11.085], [9.86, 4.471, 16.531], [6.562, 4.777, 5.965], [5.365, 0.362, 11.372], [7.639, 1.645, 11.781], [8.457, 10.192, 9.31], [9.449, 0.382, 8.224], [4.343, 6.039, 6.289], [8.344, 2.953, 5.486], [6.419, 1.415, 10.716], [5.68, 2.7, 10.012], [5.264, 7.668, 12.754], [0.892, 5.282, 7.16], [4.426, 1.811, 6.247], [4.299, 2.592, 7.67], [5.72, 2.302, 5.399], [7.1, 2.811, 22.064], [0.096, 3.83, 18.332], [1.847, 1.668, 22.483], [0.054, 9.15, 18.092], [3.599, 2.818, 22.063], [6.983, 5.688, 17.042], [8.754, 1.319, 17.308], [1.844, 6.921, 22.491], [0.096, 4.071, 20.484], [8.847, 9.361, 22.432], [3.528, 3.067, 16.975], [0.915, 10.605, 14.378], [3.781, 4.4, 18.366], [5.351, 1.667, 22.486], [3.63, 9.654, 13.059], [1.691, 10.436, 18.873], [4.479, 5.708, 16.857], [7.18, 4.003, 18.341], [9.351, 6.042, 14.973], [0.094, 6.596, 20.676], [3.594, 8.071, 22.061], [1.55, 0.777, 16.116], [8.847, 10.729, 20.954], [3.482, 4.174, 15.253], [6.945, 9.225, 18.316], [5.247, 10.483, 18.775], [8.985, 6.415, 16.952], [1.793, 9.253, 16.746], [8.844, 6.919, 22.494], [0.096, 2.814, 22.064], [5.348, 10.732, 20.958], [5.055, 2.474, 15.051], [5.346, 6.923, 22.49], [2.06, 5.314, 15.954], [6.957, 1.518, 14.054], [1.835, 4.851, 18.803], [7.099, 1.346, 20.666], [5.346, 4.11, 22.438], [8.847, 4.106, 22.446], [1.846, 10.735, 20.954], [1.843, 9.362, 22.427], [0.096, 9.322, 20.474], [7.097, 8.068, 22.063], [0.096, 1.349, 20.668], [8.846, 5.478, 20.971], [7.106, 4.069, 20.485], [5.343, 9.364, 22.433], [2.201, 4.559, 13.416], [3.597, 9.323, 20.474], [8.981, 5.307, 18.758], [2.379, 7.204, 16.472], [3.605, 10.988, 16.721], [10.258, 3.902, 14.201], [5.329, 1.627, 17.008], [10.1, 10.42, 16.626], [7.101, 9.318, 20.476], [3.596, 6.596, 20.678], [3.148, 7.644, 18.202], [3.6, 1.349, 20.67], [5.346, 5.484, 20.968], [1.848, 4.109, 22.438], [7.227, 2.685, 16.799], [8.849, 2.757, 18.73], [5.402, 2.931, 18.56], [0.095, 8.07, 22.06], [8.62, 8.214, 17.783], [3.394, 9.579, 18.276], [8.845, 1.663, 22.484], [8.809, 10.496, 18.842], [7.098, 6.595, 20.677], [1.844, 5.482, 20.967], [3.598, 4.071, 20.481], [5.878, 2.364, 13.969], [5.843, 7.707, 17.693], [9.868, 4.812, 15.162], [6.989, 10.687, 16.925], [5.708, 6.293, 17.493], [9.026, 0.623, 13.454], [7.882, 1.256, 13.064], [5.536, 5.463, 18.891], [4.776, 5.12, 14.074], [0.461, 2.165, 17.274]]}, "run_times": ["melt and quench of 2 cells with the learned potential PET-MAD, 64 runs (154 atoms): 2,157 to 5,452 s each on 4 vCPUs (AMD EPYC, Intel Xeon).", "r²SCAN relaxation, 128 runs (154 atoms): 102 to 802 s each on 16 vCPUs (AMD EPYC, Intel Xeon).", "HSE06 single point, 4 runs (154 atoms): 323 to 417 s each on 16 vCPUs (AMD EPYC)."]}